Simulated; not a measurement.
{"step": "NH3* + O* → NH2* + OH*", "face": "Ru(0001)", "about": "Part of a network of reactions for the thermal atomic layer deposition of Ru on itself. The slab was cut from the crystal at rev-vdW-DF2's lattice (a = 2.711, c = 4.276 Å), and is 6.4 Å thick, with its lowest 50% of atoms held. In rev-vdW-DF2's tests of this slab with Cl, CO and an adatom, a finer k-mesh than the energies' moved an energy of adsorption by up to 0.01 eV (0.5%), a wider cell (where the site was the same) by 0.01 eV (0.6%), and more held layers by 0.07 eV (3.3%), where the percentages are of those energies' mean size.", "method": "Plane-wave PAW DFT in our DFT code. rev-vdW-DF2 made the structures and vibrations, from starts that learned potentials proposed, and r²SCAN+rVV10, optB88-vdW and RPBE are single points on those structures. optB88-vdW is close kin to rev-vdW-DF2, so their agreement shows little, and RPBE has no dispersion, so it binds large fragments too weakly. A star marks what is adsorbed. Each fragment is alone in its cell on a clean face, where a film that grows is crowded and rough. Energies are electronic, with no zero-point energy unless they say so. The slab is Ru64, with its lowest 32 atoms held, in a cell of 1.02 nm² by 22.5 Å, with a dipole correction. Its k-mesh is 2×2 shifted for structures and 3×3 shifted for energies, which are extrapolated from a Gaussian smearing of 0.2 eV. Each energy had a search for lower electronic states. rev-vdW-DF2's also tested for a magnet, and the other methods have spin only where it found one. Wavenumbers are with the slab held still, so by the reduced mass the stretch of a bond to one of its atoms is too low, by up to about half where that atom is much the lighter. Reactants and products are each at their lowest found, and apart, from runs that aren't among those timed here. Atoms count as bonded within 1.22 times the sum of their covalent radii plus 0.1 Å, and hollows of different stacking aren't told apart.", "search": "The learned potential PET-MAD began 18 scans and 40 guesses with the bonds half made, and refined the lowest, which it also tried at 24 other places. Another learned potential climbed from 32 copies of the lowest tops. DFT tried 2 of the lowest paths, and a lower one may exist. Moves between sites and conformers are taken to be faster than the step. One calculator jumped between all these structures, which is the likely cause of any warning on its trajectory's energy.", "known_errors": ["Against 15 barriers of small molecules on Ru, Rh, Ir and NiAl, derived from measurements (three are those of functionals that match molecular beams, one of them RPBE), the mean absolute error was 0.41 eV (46% of the mean size) in rev-vdW-DF2, 0.50 (55%) in r²SCAN+rVV10, 0.35 (39%) in optB88-vdW and 0.16 (18%) in RPBE. On average rev-vdW-DF2 put the 7 from the gas 0.56 eV (77%) too low, the 5 splittings on the surface 0.29 eV (31%) too low and the 3 recombinations 0.28 eV (22%) too high. In rev-vdW-DF2, 29 differences between them of over 0.2 eV (0.87 on average) were 58% off, and 86% had the right sign. So rev-vdW-DF2 missed our pass mark (0.2 eV and 25%, with differences under 50% off and 85% right in sign). RPBE met it. Trends between faces are barely tested. No measured case had a halogen, a precursor or a large ligand, or was on Mo or a silicide.", "A random 162 steps were searched again on PET-MAD alone, about three times as hard and from another seed. In rev-vdW-DF2 its top was over 0.1 eV lower (about 14% of a typical barrier) in 24, and that much higher in 11. Only 10 of the lower ones were converged saddles that lead to the products, and those were at most 0.5 eV lower.", "As a test of the program alone, VASP made r²SCAN+rVV10 single points on the same structures for 1099 steps of smaller fragments without spin. Its barriers differed from our DFT code's by a mean 0.004 eV (0.6% of their mean size), and by at most 0.03."], "outcome": "The top is a saddle that was converged on DFT's forces, with a negative curvature along its mode. DFT relaxations from its two sides gave the structures before and after it. Those could stop at 0.05 eV/Å, so either may be a shelf and no true minimum.", "top_above_the_reactants_eV": {"rev-vdW-DF2": 1.15, "r²SCAN+rVV10": 1.22, "optB88-vdW": 1.14, "RPBE": 1.13, "range": "0.09 eV, 8% of their mean size (0.08 eV without RPBE)"}, "reaction_energy_eV": {"rev-vdW-DF2": 0.55, "r²SCAN+rVV10": 0.57, "optB88-vdW": 0.58, "RPBE": 0.66, "range": "0.11 eV, 19% of their mean size (0.03 eV without RPBE)", "signs": "agree"}, "rates": {"about": "By transition-state theory, at kT/h over the highest in free energy of the top and the two sides, with no tunnelling, diffusion or count of equivalent paths. Where two fragments meet, a constant is per site, and is to be multiplied by both coverages. The adsorbate's atoms vibrate harmonically on a rigid slab, with imaginary modes and those under 50 cm⁻¹ raised to that, which understates the entropy of what is loosely bound.", "°C": [200, 300, 400], "forward": {"rev-vdW-DF2_zero_point_change_to_the_top_eV": -0.09, "rev-vdW-DF2_prefactor_over_the_top_at_300_°C_per_s": "2.3e+12", "log10_rate_constant_per_s": {"rev-vdW-DF2": [1.0, 3.0, 4.4], "r²SCAN+rVV10": [0.3, 2.4, 3.9], "optB88-vdW": [1.1, 3.1, 4.5], "RPBE": [1.2, 3.2, 4.6], "range": [0.9, 0.8, 0.7], "range_without_RPBE": [0.8, 0.7, 0.6]}}, "backward": {"rev-vdW-DF2_zero_point_change_to_the_top_eV": -0.03, "rev-vdW-DF2_prefactor_over_the_top_at_300_°C_per_s": "1.0e+13", "log10_rate_constant_per_s": {"rev-vdW-DF2": [6.9, 8.0, 8.8], "r²SCAN+rVV10": [6.4, 7.6, 8.4], "optB88-vdW": [7.3, 8.3, 9.0], "RPBE": [8.2, 9.1, 9.7], "range": [1.8, 1.5, 1.3], "range_without_RPBE": [0.9, 0.7, 0.6]}}}, "in_rev-vdW-DF2": {"apart": {"NH3*": "N to 1 Ru", "O*": "O to 3 Ru", "NH2*": "N to 2 Ru", "OH*": "O to 3 Ru"}, "along_the_path": {"before": {"eV_against_the_top_on_the_structures_mesh": -0.94, "parting_N1–H3_Å": 1.03, "forming_H3–O5_Å": 2.17, "bonded": "N to 1 Ru; O to 3 Ru"}, "top": {"eV_against_the_top_on_the_structures_mesh": 0.0, "parting_N1–H3_Å": 2.07, "forming_H3–O5_Å": 0.99, "bonded": "N to 1 Ru; O to 2 Ru"}, "after": {"eV_against_the_top_on_the_structures_mesh": -0.58, "parting_N1–H3_Å": 4.45, "forming_H3–O5_Å": 0.97, "bonded": "N to 2 Ru; O to 3 Ru"}}, "at_the_top": {"bonds_to_the_slab_Å": {"N1–Ru(s)": [2.0], "O5–Ru(s)": [2.12, 2.12]}, "own_bonds_Å": {"N1–H2": 1.02, "N1–H4": 1.02, "H3–O5": 0.99}, "bader_charge_e": -0.81, "bader_charges_e": {"N1": -1.06, "H2": 0.36, "H3": 0.57, "H4": 0.36, "O5": -1.04}, "work_function_eV": {"clean": 5.3, "with_it": 4.91}, "d_band_centre_of_the_bonded_atoms_when_clean_eV": -1.46, "largest_move_of_a_slab_atom_Å": 0.05, "wavenumbers_cm-1": "85i 96 160 241 346 429 463 524 669 812 851 1472 3258 3346 3450", "structure_Å": "N1 0.00 0.00 2.00; H2 0.82 0.36 2.50; H3 0.03 -2.06 2.14; H4 -0.86 0.28 2.48; O5 0.03 -2.95 1.68; Ru(s) 0.03 -0.36 0.02; Ru(s) 1.35 -2.77 0.03; Ru(s) -1.29 -2.77 0.03"}}, "run_times": ["a search for a fragment's poses with the learned potential PET-MAD (68 atoms): 71 s on 16 vCPUs (AMD EPYC).", "a search for a step's saddles with the learned potential PET-MAD (69 atoms): 636 s on 16 vCPUs (AMD EPYC).", "rev-vdW-DF2 search for a saddle and its ends in our DFT code, with the learned potential PET-MAD choosing the steps (69 atoms): 1,960 s on 16 vCPUs (AMD EPYC).", "rev-vdW-DF2 relaxation of a slab in our DFT code (64 atoms): 29 s on 16 vCPUs (AMD EPYC).", "rev-vdW-DF2 single point on a slab in our DFT code, with a search for lower electronic states, 3 runs (64 to 69 atoms): 16 to 310 s each on 16 vCPUs (AMD EPYC).", "r²SCAN+rVV10 single point on a slab in our DFT code, with a search for lower electronic states, 2 runs (64 to 69 atoms): 121 to 130 s each on 16 vCPUs (AMD EPYC).", "optB88-vdW single point on a slab in our DFT code, with a search for lower electronic states, 2 runs (64 to 69 atoms): 32 to 38 s each on 16 vCPUs (AMD EPYC).", "RPBE single point on a slab in our DFT code, with a search for lower electronic states, 2 runs (64 to 69 atoms): 24 to 30 s each on 16 vCPUs (AMD EPYC).", "searches for saddles and their ends with a learned potential, and not DFT (69 atoms): 20 s on one shared H100.", "rev-vdW-DF2 force constants of an adsorbate by finite differences in our DFT code (69 atoms): 361 s on 16 vCPUs (AMD EPYC)."]}